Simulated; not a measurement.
{"what": "The passage of one K atom through monolayer 1H-MoTe₂ with two Te vacancies, one in each face and as close as they can be.", "series": ["Metals through monolayer 1H-MoTe₂ with two Te vacancies, one in each face and as close as they can be (the metal changes)", "K through openings in monolayer 1H-MoTe₂ (the opening changes)", "K through sheets with two chalcogen vacancies, one in each face and as close as they can be (the sheet changes)"], "method": "Plane-wave PAW DFT in our DFT code, with a smooth cutoff about 450 eV, Gaussian smearing of 0.01 eV, a dipole correction and a search for lower electronic states at each minimum and top. Structures, and every value that names no other method, are from r²SCAN+rVV10 on Γ alone, at its own lattice constant. The values of HSE06+rVV10, rev-vdW-DF2, RPBE are single points at those structures, and not their own minima or saddles. HSE06's rVV10 has our DFT code's own fitted damping. RPBE has no dispersion. Each value under energies includes the change that r²SCAN+rVV10 gave on a Γ-centred 3×3 k-mesh. The periodic cell is neutral, with one guest, and the sheet free-standing, with no substrate, metal film or field. Energies are static, with no zero-point or thermal terms, and with collinear spin and no spin–orbit coupling.", "search": "The learned potential PET-MAD-S 1.6 proposed the structures: it dropped the atom on up to ten spots of each face (or of one, where they're alike) and put it at 16 random places in the sheet, all within 2.6 Å of the defect's middle, and relaxed 14 ways through, of which 2 had their minima relaxed in DFT. The minima and tops given here were then relaxed in r²SCAN+rVV10, with every atom free and the cell fixed, the tops by a climbing elastic band. The atom was also dropped into the widest channel in r²SCAN+rVV10 itself. The path is the lowest over all those hops, which may be joined through copies by symmetry. Hops that looked far lower than the highest weren't climbed. No path was tried on which the atom stays behind in place of one of the sheet's, so a lower route may exist.", "lab_check": "The barriers are unchecked, as we found no measured one for a metal's passage through a known opening. Against related measurements, mostly on supported sheets or bulk crystals, r²SCAN+rVV10 missed two of our marks. Taking a top under the free atom's energy plus 0.3 eV as passable, it gave 4 of 5 reported outcomes (3 of them inferred with DFT's help), but not the only one that was blocked, Au at bilayer silica. For K on graphene it gave a binding 46% (0.46 eV) stronger, and a height just over 7% lower, than those on graphite, against marks of 25% and 7%. It met our marks on 6 bond lengths in graphene's holes (1.2% off on average; 4 are EXAFS fits of N-doped carbon powders) and on adatoms' sites and magnetism (5 of 6 right, but not Co's site).", "known_errors": "The search can miss a lower path or minimum. A second one, with other random starts and twice the effort, moved 5 of 58 random cases' barriers by over 0.1 eV: one down by 0.4 eV (53%), and four up by 8 to 14%. Another learned potential led DFT to a barrier over 0.1 eV lower in 2 of 27 (by 4 to 5%), and to such a deeper minimum in 1 of 28 (by 7% of its binding). Cells about twice as large moved 10 barriers by 0.05 eV on average (1.5% of their mean, but 45% of the smallest), and their binding energies by up to 7%, though the cases that depend most on the k-mesh weren't among them. In 4 cases VASP, on the same structures, differed by up to 0.02 eV in the barrier (at most 8%) and up to 0.13 eV in the binding energy (29% of that one).", "definitions": "A minimum counts if the guest has pulled none of the sheet's atoms from its place and lies within 3.4 Å of the defect's axis, or else only where no other was found. A landing is the lowest such one that an atom dropped from that side relaxed into, which can lie within the sheet, or at which the proposed paths stopped at over 2.3 Å from the middle on that side, if the way from there has the same top. A barrier is the path's top over that landing, so it leaves out the energy to get away again afterwards. The binding energy is the free atom's and the empty sheet's, less that of the deepest minimum that counts, which needn't lie on the path. A height is over the sheet's middle plane, as that lies about the atom. The solid metal is bcc K.", "empty_sheet": {"cell": "Mo21Te40", "unstrained_lattice_constant_A": 3.54, "faces_are_alike": true, "widest_straight_channel_radius_to_the_nuclei_A": 1.87, "cell_moment_muB": {"r²SCAN+rVV10": 0.0, "HSE06+rVV10": 0.0, "rev-vdW-DF2": 0.0, "RPBE": 0.0}, "highest_filled_and_lowest_empty_level_from_the_upper_vacuum_eV": {"r²SCAN+rVV10": [-5.1, -4.03], "HSE06+rVV10": [-5.35, -3.89]}, "about": "This is the lowest form that was found from starts near the plain cut. One whose atoms have hopped to other sites could be lower.", "largest_move_as_the_opening_relaxed_A": 0.45}, "free_atom_moment_muB": {"r²SCAN+rVV10": 1.0, "HSE06+rVV10": 1.0, "rev-vdW-DF2": 1.0, "RPBE": 1.0}, "outcome": "The highest hop stays outside the sheet, on one face, so the crossing itself is easier than the barrier.", "energies": {"barrier_from_above_eV": {"r²SCAN+rVV10": 2.72, "HSE06+rVV10": 2.36, "rev-vdW-DF2": 2.85, "RPBE": 2.74}, "binding_energy_eV": {"r²SCAN+rVV10": 2.49, "HSE06+rVV10": 2.62, "rev-vdW-DF2": 2.12, "RPBE": 1.74}, "top_over_the_free_atom_eV": {"r²SCAN+rVV10": 0.23, "HSE06+rVV10": -0.26, "rev-vdW-DF2": 0.73, "RPBE": 1.0}, "deepest_minimum_over_the_solid_metal_eV": {"r²SCAN+rVV10": -1.57}, "top_over_the_solid_metal_eV": {"r²SCAN+rVV10": 1.15}, "deepest_minimum_over_an_adatom_on_the_perfect_sheet_eV": {"r²SCAN+rVV10": -0.98, "HSE06+rVV10": -1.06, "rev-vdW-DF2": -0.92, "RPBE": -0.92}, "top_over_an_adatom_on_the_perfect_sheet_eV": {"r²SCAN+rVV10": 1.74, "HSE06+rVV10": 1.3, "rev-vdW-DF2": 1.93, "RPBE": 1.82}}, "agreement": {"barrier_from_above": "The 4 functionals span 0.49 eV (18% of r²SCAN+rVV10's value), and agree on the sign.", "binding_energy": "The 4 functionals span 0.88 eV (35% of r²SCAN+rVV10's value), and agree on the sign.", "top_over_the_free_atom": "The 4 functionals span 1.26 eV (548% of r²SCAN+rVV10's value), and differ in sign."}, "rates": {"about": "log₁₀ of the passages a second of an atom at the upper landing, by Arrhenius's law with an assumed, and not calculated, attempt frequency of 10¹³ per second. It leaves out getting away on the far side, and the atom's leaving by easier ways.", "at_100_C": {"r²SCAN+rVV10": -23.7, "HSE06+rVV10": -18.9, "rev-vdW-DF2": -25.5, "RPBE": -24.0, "spread_in_decades": 6.6}, "at_400_C": {"r²SCAN+rVV10": -7.4, "HSE06+rVV10": -4.7, "rev-vdW-DF2": -8.3, "RPBE": -7.5, "spread_in_decades": 3.7}}, "landing_from_above": {"height_A": 3.42, "nearest_neighbours_A": {"Te": [3.72, 3.73, 3.75, 3.75, 3.8, 3.8], "Mo": [3.75, 3.8, 3.8]}, "guest_hirshfeld_moment_muB": 0.0, "guest_bader_charge_e": 0.86, "largest_move_of_a_sheet_atom_A": 0.15, "cell_moment_muB": {"r²SCAN+rVV10": 1.0, "HSE06+rVV10": 1.0, "rev-vdW-DF2": 1.0, "RPBE": 1.0}, "highest_filled_and_lowest_empty_level_from_the_upper_vacuum_eV": {"r²SCAN+rVV10": [-4.09, -3.49], "HSE06+rVV10": [-4.5, -3.39]}}, "top_of_the_path": {"height_A": 2.65, "nearest_neighbours_A": {"Te": [3.52, 3.54, 3.57, 3.6, 3.61, 3.65], "Mo": [3.88]}, "guest_hirshfeld_moment_muB": 0.01, "guest_bader_charge_e": 0.83, "sheet_bonds_opened": ["Mo–Mo from 2.76 to 4.19 Å", "Mo–Mo from 2.76 to 5.78 Å", "Mo–Mo from 2.76 to 5.90 Å"], "sheet_bonds_made": ["Mo–Mo from 3.86 to 2.52 Å", "Mo–Mo from 3.86 to 2.42 Å", "Mo–Mo from 3.86 to 2.62 Å", "Mo–Te from 4.87 to 2.89 Å", "Mo–Te from 4.87 to 2.89 Å", "Mo–Mo from 3.86 to 2.61 Å"], "largest_move_of_a_sheet_atom_A": 2.04, "cell_moment_muB": {"r²SCAN+rVV10": 1.0, "HSE06+rVV10": 1.0, "rev-vdW-DF2": 1.0, "RPBE": 1.0}, "highest_filled_and_lowest_empty_level_from_the_upper_vacuum_eV": {"r²SCAN+rVV10": [-4.33, -4.08], "HSE06+rVV10": [-4.53, -4.0]}, "energy_of_bending_the_sheet_alone_eV": 2.88}, "path": {"about": "From above to below, in r²SCAN+rVV10, without the finer mesh. Energies count from the landing from above, and the images' include the smearing's entropy.", "steps": [{"minimum_eV": 0.0, "height_A": 3.42, "nearest_neighbours_A": {"Te": [3.72, 3.73, 3.75, 3.75, 3.8, 3.8], "Mo": [3.75, 3.8, 3.8]}}, {"hop": "climbed", "top_eV": 1.61, "images_height_A": [3.42, 3.29, 3.2, 3.15, 3.15], "images_eV": [0.0, 0.26, 0.95, 1.61, 1.02], "images_cell_moment_muB": [1.0, 1.0, 3.0, 1.0, 1.0]}, {"minimum_eV": 1.02, "height_A": 3.15, "nearest_neighbours_A": {"Te": [3.51, 3.52, 3.65, 3.73], "Mo": [3.71, 3.71]}}, {"hop": "climbed", "top_eV": 2.58, "images_height_A": [3.15, 2.91, 2.67, 2.65, 2.56], "images_eV": [1.02, 1.56, 1.83, 2.58, 2.48], "images_cell_moment_muB": [1.0, 1.0, 1.0, 1.0, 1.0]}, {"minimum_eV": 2.48, "height_A": 2.56, "nearest_neighbours_A": {"Te": [3.5, 3.53, 3.54, 3.54, 3.57, 3.59]}}, {"hop": "climbed", "top_eV": 2.57, "images_height_A": [2.56, 1.81, 0.75, 0.06, -0.0, -0.03, -0.77, -1.17, -2.56], "images_eV": [2.48, 2.29, 1.43, 2.11, 2.58, 2.13, 1.45, 2.49, 2.48], "images_cell_moment_muB": [1.0, 1.0, 1.0, 1.0, 1.0, 1.0, 1.0, 1.0, 1.0], "its_dips_relaxed": [{"minimum_eV": 1.08, "height_A": -0.15, "nearest_neighbours_A": {"Mo": [3.56, 3.64, 3.64]}}, {"minimum_eV": 1.36, "height_A": 0.09, "nearest_neighbours_A": {"Mo": [3.34, 3.49, 3.59]}}]}, {"minimum_eV": 2.48, "height_A": -2.56, "nearest_neighbours_A": {"Te": [3.5, 3.53, 3.54, 3.54, 3.57, 3.59]}}, {"hop": "a copy of another by symmetry", "top_eV": 2.58, "images_height_A": [-2.56, -2.65, -2.67, -2.91, -3.15], "images_eV": [2.48, 2.58, 1.83, 1.56, 1.02], "images_cell_moment_muB": [1.0, 1.0, 1.0, 1.0, 1.0]}, {"minimum_eV": 1.02, "height_A": -3.15, "nearest_neighbours_A": {"Te": [3.51, 3.52, 3.65, 3.73], "Mo": [3.71, 3.71]}}, {"hop": "a copy of another by symmetry", "top_eV": 1.61, "images_height_A": [-3.15, -3.15, -3.2, -3.29, -3.42], "images_eV": [1.02, 1.61, 0.95, 0.26, 0.0], "images_cell_moment_muB": [1.0, 1.0, 3.0, 1.0, 1.0]}, {"minimum_eV": 0.0, "height_A": -3.42, "nearest_neighbours_A": {"Te": [3.72, 3.73, 3.75, 3.75, 3.8, 3.8], "Mo": [3.75, 3.8, 3.8]}}], "crosses_this_far_from_the_axis_A": 0.3, "higher_paths_tops_eV": [2.61]}, "structures": {"about": "Cartesian positions in Å, from r²SCAN+rVV10, of the guest and of 24 of the sheet's atoms about its way.", "cell": [[15.928, 3.065, 0.0], [-10.619, 12.261, 0.0], [0.0, 0.0, 18.0]], "empty": ["Mo -1.38 0.81 0.00", "Mo -3.51 4.02 0.00", "Te -1.70 2.90 1.77", "Te -1.70 2.90 -1.77", "Mo 3.48 -2.01 0.00", "Mo 1.39 0.79 0.00", "Te 3.36 0.02 1.77", "Te 3.36 0.02 -1.77", "Mo 0.00 4.02 0.00", "Te 1.70 2.88 1.77", "Te 1.70 2.88 -1.77", "Mo 5.24 1.03 0.00", "Mo 3.51 4.01 0.00", "Mo -1.73 -5.05 0.00", "Mo -3.48 -2.01 0.00", "Te -1.66 -2.92 1.77", "Te -1.66 -2.92 -1.77", "Mo -5.23 1.04 0.00", "Te -3.35 0.03 1.77", "Te -3.35 0.03 -1.77", "Mo 1.72 -5.05 0.00", "Mo -0.01 -1.60 0.00", "Te 1.65 -2.91 1.77", "Te 1.65 -2.91 -1.77"], "landing_from_above": ["K 0.02 -0.02 3.41", "Mo -1.32 0.77 0.00", "Mo -3.49 4.01 0.00", "Te -1.67 2.90 1.76", "Te -1.67 2.90 -1.77", "Mo 3.50 -2.03 0.00", "Mo 1.38 0.94 -0.01", "Te 3.35 0.03 1.74", "Te 3.35 0.04 -1.75", "Mo 0.02 4.07 0.00", "Te 1.72 2.97 1.78", "Te 1.73 2.96 -1.79", "Mo 5.24 1.05 0.00", "Mo 3.54 4.04 0.00", "Mo -1.74 -5.08 0.00", "Mo -3.52 -2.05 0.00", "Te -1.72 -2.98 1.79", "Te -1.72 -2.98 -1.79", "Mo -5.21 1.03 0.00", "Te -3.34 0.00 1.76", "Te -3.33 0.00 -1.76", "Mo 1.71 -5.06 0.00", "Mo -0.15 -1.67 -0.01", "Te 1.63 -2.92 1.74", "Te 1.63 -2.92 -1.75"], "top_of_the_path": ["K 0.00 -0.13 2.63", "Mo -2.09 1.76 -0.04", "Mo -3.40 3.90 0.03", "Te -1.60 3.12 2.16", "Te -1.52 3.08 -2.24", "Mo 3.71 -2.05 -0.01", "Mo 2.10 1.87 -0.04", "Te 3.40 0.10 1.71", "Te 3.43 0.10 -1.74", "Mo -0.01 3.89 0.00", "Te 1.51 3.10 2.22", "Te 1.41 3.01 -2.30", "Mo 5.30 1.08 0.01", "Mo 3.46 3.87 0.04", "Mo -2.13 -5.17 0.00", "Mo -3.69 -2.09 0.00", "Te -1.91 -3.08 1.82", "Te -1.90 -3.06 -1.82", "Mo -5.30 1.01 0.01", "Te -3.41 0.03 1.73", "Te -3.44 0.04 -1.75", "Mo 2.13 -5.14 0.00", "Mo 0.00 -3.64 0.00", "Te 1.91 -3.04 1.81", "Te 1.89 -3.02 -1.81"]}, "run_times": ["relaxation with r²SCAN+rVV10 in our DFT code (3 atoms): 9 s on 8 vCPUs (AMD EPYC).", "starting structures, relaxed by the learned potential PET-MAD-S 1.6 (61 atoms): 36 s on 4 vCPUs (AMD EPYC).", "r²SCAN+rVV10 relaxations in our DFT code, with searches for lower electronic states, 21 runs (61 to 62 atoms): 117 to 805 s each on 16 vCPUs (AMD EPYC, Intel Xeon).", "a search for resting places and paths, by the learned potential PET-MAD-S 1.6 (62 atoms): 1,253 s on 8 vCPUs (AMD EPYC).", "r²SCAN+rVV10 climbing elastic band in our DFT code, with a search for lower electronic states at its top, 4 runs (62 atoms): 1,325 to 2,758 s each on 16 vCPUs (AMD EPYC).", "single points in our DFT code, with searches for lower electronic states, by r²SCAN+rVV10, rev-vdW-DF2, RPBE, 4 runs (1 to 62 atoms): 61 to 1,494 s each on 16 vCPUs (AMD EPYC).", "HSE06+rVV10 single point in our DFT code, started from r²SCAN+rVV10's, with searches for lower electronic states, 2 runs (62 atoms): 73 to 152 s each on one H100.", "single points in our DFT code, with searches for lower electronic states, by r²SCAN+rVV10 (61 atoms): 383 s on 16 vCPUs (AMD EPYC 9755).", "HSE06+rVV10 single point in our DFT code, started from r²SCAN+rVV10's, with searches for lower electronic states, 2 runs (1 to 61 atoms): 13 to 58 s each on one H200.", "r²SCAN+rVV10 relaxation of the solid metal in our DFT code (1 atoms): 17 s on 8 vCPUs (AMD EPYC)."]}